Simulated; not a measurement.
{"formula": "Cu2MnAsO6", "space_group": "P1", "property": "effective masses", "method": {"name": "r²SCAN+U without spin–orbit coupling or phonons, as the bare bands' conductivity masses, averaged over each edge's carriers at 300 K", "program": "The DFT code and BoltzTraP2 26.3.1"}, "notes": ["A carrier's mass is the harmonic mean over directions.", "The distance to the next band is the least at one k-point, among the states within 0.1 eV of the edge.", "A density-of-states mass is that of one band with both spins which would hold as many carriers.", "The moments are held in their order, which a real crystal may have lost at 300 K. Another order, even of nearly the same energy, can halve or double a heavy mass.", "These masses can depend strongly on the U, and with the same U two codes differed by a quarter in one of our tests. Real carriers in such a crystal may hop as small polarons, which are left out.", "Coordinates of k are in the reciprocal axes of the conventional cell.", "The remaining notes are on the crystal's structure and ground state.", "r²SCAN binds monovalent Cu in oxides too weakly against divalent Cu and the metal, by about 0.1 eV for each Cu atom in our test against measurement. So it makes Cu₂O unstable against CuO and Cu, though the real one is stable.", "r²SCAN+U can choose the wrong magnetic order, or give one to a crystal that really has none."], "caution": "Some of these results are doubtful; see the notes after them.", "values": {"electron_mass_mₑ": 1.3, "electron_masses_by_direction_mₑ": {"at 20° from the normal to the bc plane": 0.8, "at 21° from [101]": 1.2, "at 23° from the normal to the ac plane": 3.6}, "electron_density_of_states_mass_mₑ": 1.3, "effective_density_of_conduction_states_at_300_K_per_cm3": 3.7e+19, "conduction_bottom_at": "near k = (−0.12, 0.33, 0.51)", "distance_to_the_next_conduction_band_of_its_spin_eV": 0.37, "distance_to_the_conduction_bottom_of_the_other_spin_eV": 0.36, "hole_mass_mₑ": 4.0, "hole_masses_by_direction_mₑ": {"at 10° from c": 2.6, "at 14° from a": 3.4, "at 9° from the normal to the ac plane": 16}, "hole_density_of_states_mass_mₑ": 4.3, "effective_density_of_valence_states_at_300_K_per_cm3": 2.3e+20, "valence_top_at": "Γ", "distance_to_the_next_valence_band_of_its_spin_eV": 0.55, "distance_to_the_valence_top_of_the_other_spin_eV": 0.26}, "structure": {"cell": {"a": 4.939, "b": 5.016, "c": 5.296, "alpha": 64.5, "beta": 89.02, "gamma": 61.42}, "sites": [["Cu", "1a", 0, 0, 0], ["Cu", "1a", 0.4883, 0.0302, 0.4596], ["Mn", "1a", 0.266, 0.4667, 0.8467], ["As", "1a", 0.799, 0.4077, 0.4011], ["O", "1a", 0.0696, 0.2311, 0.1973], ["O", "1a", 0.1747, 0.2183, 0.6723], ["O", "1a", 0.455, 0.4843, 0.2033], ["O", "1a", 0.5794, 0.5606, 0.6419], ["O", "1a", 0.7366, 0.8407, 0.2111], ["O", "1a", 0.8591, 0.9669, 0.6662]], "relaxed_in": "r²SCAN+U (U = 1.7 eV on Mn)", "starting_structure": "a calculated one from the Alexandria database"}, "ground_state": {"method": "r²SCAN+U", "program": "dft", "energy_above_hull_meV_per_atom": 99, "magnetic_order": "ferrimagnetic"}, "notes_on_the_results": {"notes": ["The gap of these bands, 0.14 eV, is well under HSE06's, 0.97, but HSE06 can overstate the gaps of such compounds, so either may be the nearer.", "The real crystal may be a metal, without these band edges.", "The remaining notes are on the crystal's structure and ground state.", "The crystal's relaxation began in space group R3 with 10 atoms in the primitive cell, and didn't keep that symmetry.", "Against the structure on which the magnetic orders were first compared, the lowest one's relaxation strains the crystal by up to 5.7% and shifts atoms by up to 0.14 Å.", "The crystal has moments on Cu, which has no U, and in our tests on such compounds so narrow a gap in r²SCAN+U was typically a seventh of HSE06's."], "on_the_method": {"known_error": "We have no test on magnets or on bands as narrow as its holes', whose masses depend strongly on the functional and the U, and whose real carriers often hop as small polarons."}}, "run_times": {"this_property": ["r²SCAN+U single point with band energies, 6 runs (10 atoms, 432 k-points, spin-polarised): from 24 s (bands at 2 k-points) to 47 s (bands at 298 k-points) on 16 vCPUs, summing to 3.7 min.", "BoltzTraP2, band interpolation and Boltzmann transport (10 atoms, 5 bands, 781 irreducible k-points): 47 s on 4 vCPUs (AMD EPYC).", "Together these used 63 vCPU-minutes."]}}